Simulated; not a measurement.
{"formula": "La6NSe3S2", "space_group": "C2/m", "property": "relaxed structure and formation energy", "method": {"name": "r²SCAN+rVV10", "program": "dft"}, "notes": ["A learned potential took the relaxation's first steps, and DFT finished it. No distortion of lower symmetry was looked for, except any that an order of spins or orbitals brings, so the crystal may be unstable against one.", "The hull is built from a list of measured and predicted phases of these elements, in the same method. Most of those were relaxed by a learned potential and then loosely by DFT, which in a few left the potential's cell as it was.", "The states at the Fermi level are averaged over about 0.1 eV.", "A label such as La1 counts that element's sites, in the structure's order.", "Our list of phases has no other structure of this formula, so none was compared."], "structure": {"cell": {"a": 7.165, "b": 12.383, "c": 7.284, "beta": 109.1}, "sites": [["La", "4i", 0.237, 0, 0.7787], ["La", "8j", 0.2277, 0.1557, 0.2175], ["N", "2a", 0, 0, 0], ["Se", "2d", 0, 0.5, 0.5], ["Se", "4h", 0, 0.1731, 0.5], ["S", "4g", 0, 0.3341, 0]], "relaxed_in": "r²SCAN+rVV10", "before_relaxation": {"source": "a calculated one from the Alexandria database", "space_group": "C2/m", "cell": {"a": 7.181, "b": 12.426, "c": 7.319, "beta": 109.11}, "sites": [["La", "4i", 0.2371, 0, 0.7789], ["La", "8j", 0.2277, 0.1555, 0.2173], ["N", "2a", 0, 0, 0], ["Se", "2d", 0, 0.5, 0.5], ["Se", "4h", 0, 0.1728, 0.5], ["S", "4g", 0, 0.3341, 0]]}}, "values": {"formation_energy_eV_per_atom": -2.208, "energy_above_hull_meV_per_atom": 24, "cohesive_energy_eV_per_atom": 5.91, "band_gap_eV": 0.0, "states_at_fermi_level_per_eV_per_atom": 0.41, "unenhanced_sommerfeld_coefficient_mJ_per_K2_per_mol_of_atoms": 0.97, "density_g_per_cm3": 6.25, "volume_Å3_per_atom": 25.44, "magnetic_order": "none", "dimensions_of_bonding": 3, "is_polar": false, "nearest_neighbours_Å": {"La–N": 2.68, "La–S": 2.89, "La–Se": 3.02}, "neighbours": {"La1": "1 N at 2.70 Å, 2 S at 2.89 Å, 3 Se (2 at 3.06 and 1 at 3.19 Å) and 4 La (2 at 3.75 and 2 at 3.86 Å) [LaNS₂Se₃ octahedron, angles 84 to 95°]", "La2": "1 N at 2.68 Å, 2 S at 2.89 Å, 3 Se (2 at 3.02 and 1 at 3.15 Å) and 5 La at 3.73 to 4.03 Å [LaNS₂Se₃ octahedron, angles 82 to 96°]", "N": "6 La (4 at 2.68 and 2 at 2.70 Å)", "Se1": "6 La (4 at 3.02 and 2 at 3.19 Å)", "Se2": "6 La (2 at 3.02, 2 at 3.06 and 2 at 3.15 Å)", "S": "6 La at 2.89 Å"}, "lowest_mixture_of_other_formulas": [{"formula": "La2SeS", "space_group": "R-3m", "share_of_atoms": 0.5, "formation_energy_eV_per_atom": -2.372, "structure_is_from": "Alexandria"}, {"formula": "LaSe", "space_group": "Fm-3m", "share_of_atoms": 0.25, "formation_energy_eV_per_atom": -2.274, "structure_is_from": "the Materials Project"}, {"formula": "La3N2S", "space_group": "P-3m1", "share_of_atoms": 0.25, "formation_energy_eV_per_atom": -1.907, "structure_is_from": "OQMD"}], "energy_above_that_mixture_meV_per_atom": 24}, "notes_on_the_results": {"notes": ["Through its 1 N, 3 Se and 2 S, each La shares edges with 12 La, and corners with 6 La (La–N/S/Se–La 172 to 180°).", "The formation energy is relative to double hcp La, N₂ molecules, trigonal Se and orthorhombic S₈.", "No lower state came from starting with parallel spins."], "on_the_method": {"known_error": "On compounds with a large volume per atom in our tests, it missed measured formation enthalpies by 0.06 eV per atom and volumes by 1.7% on average. Its competing phases and elements may have used any of our builds. Put on one zero, their energies agreed within 0.13 meV per atom in nine of ten, but about one magnetic run in fifty ended in another state."}}, "run_times": {"relaxation_and_ground_state": ["The learned potential PET-MAD, first guess at the structure, which DFT may not use (12 atoms): 17 s on 4 vCPUs (Intel Xeon).", "r²SCAN+rVV10 single point, 2 runs (12 atoms): 13 s (96 k-points, light settings) and 26 s (32 k-points, spin-polarised) on 4 vCPUs (AMD EPYC).", "r²SCAN+rVV10 single point, 3 runs (12 atoms): from 9 s (96 k-points, spin-polarised, light settings) to 17 s (288 k-points) on 16 vCPUs (AMD EPYC), summing to 38 s.", "r²SCAN+rVV10 relaxation (12 atoms, 135 k-points, 6 steps): 17 s on 16 vCPUs (AMD EPYC).", "r²SCAN+rVV10 single point with band energies (12 atoms, 160 k-points, bands at 241 k-points): 22 s on 16 vCPUs (AMD EPYC).", "Together these used 24 vCPU-minutes."]}}